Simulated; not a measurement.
{"formula": "Y5As2O10Br", "space_group": "C2/m", "property": "refractive index and optical absorption", "method": {"name": "r²SCAN by independent particles, moved to HSE06's gap, without excitons, local fields, phonons or spin–orbit coupling", "program": "dft", "known_error": "In our tests on 54 crystals with direct gaps over 1.2 eV, it missed the refractive index measured below the gap by 3% on average, while Abbe numbers were about a quarter too high, and absorption near the edge was often only half the measured."}, "notes": ["The remaining notes are on the crystal's structure and ground state.", "The gap in r²SCAN is typically 20 to 30% too narrow, by our tests."], "values": {"refractive_index_at_long_wavelengths": 2.02, "electronic_permittivity": 4.08, "refractive_index_at_589_nm": 2.07, "refractive_index_at_589_nm_by_polarisation": {"along c": 2.02, "along b": 2.08, "perpendicular to the bc plane": 2.1}, "birefringence_at_long_wavelengths": 0.08, "birefringence_at_589_nm": 0.088, "abbe_number": 30, "onset_of_direct_absorption_at_1_per_μm_eV": 4.26, "onset_above_band_gap_eV": 0.14, "onset_of_direct_absorption_at_10_per_μm_eV": 4.35, "direct_absorption_at_589_nm_per_μm": 0, "efficiency_of_an_ideal_solar_cell_0.5_μm_thick_by_direct_absorption_percent": 0.0}, "structure": {"cell": {"a": 11.992, "b": 5.542, "c": 8.761, "beta": 115.49}, "sites": [["Y", "2a", 0, 0, 0], ["Y", "4i", 0.257, 0, 0.8809], ["Y", "4i", 0.4999, 0, 0.2895], ["As", "4i", 0.2166, 0, 0.3919], ["O", "4i", 0.3668, 0, 0.4064], ["O", "8j", 0.1194, 0.2525, 0.9117], ["O", "8j", 0.1425, 0.238, 0.2409], ["Br", "2c", 0, 0, 0.5]], "relaxed_in": "r²SCAN", "starting_structure": "a guess, made by putting other elements into another crystal's structure, and relaxing or resizing it with learned potentials"}, "ground_state": {"method": "r²SCAN", "program": "dft", "energy_above_hull_meV_per_atom": 3, "magnetic_order": "none"}, "notes_on_the_results": {"notes": ["Every transition is moved up by 0.66 eV, which makes the least direct gap 4.26 eV, as in HSE06. The band gap in HSE06 is 4.13 eV, and without phonons nothing is absorbed between the two.", "The transition across r²SCAN's least direct gap, at Γ, is allowed: its Kane energy 2|p|²/m is 1.68 eV, as a mean over polarisations. That is summed over the 2 transitions within about 0.03 eV of the lowest.", "Some polarisation reaches 1 per μm at 4.26 eV, and at 4.42 eV all of them do, a spread of 0.15 eV. The first polarisation lies along b and the last nearly perpendicular to the bc plane, 90° apart.", "Up to 11 eV, the mean ε₂, smoothed by 0.1 eV, has peaks of 1.1 at 4.4 eV, 1.4 at 5.2 eV and 5.9 at 8.3 eV.", "The onsets share the error of HSE06's gap. In our tests on crystals other than halides to which it gave 4 to 6 eV, HSE06 missed 14 measured band gaps by 0.4 eV on average, nearly always too narrow, and 28 edges of absorption by as much, either way."]}, "run_times": {"this_property": ["HSE06 single point with band energies (18 atoms, 30 k-points, bands at 5 k-points): 20 s on 16 vCPUs (AMD EPYC).", "r²SCAN single point with independent-particle optics (18 atoms, 72 k-points, 36-point k-mesh for the optics, 157 bands, k·p interpolation between the k-points): 91 s on 4 vCPUs (AMD EPYC).", "r²SCAN single point with independent-particle optics (18 atoms, 72 k-points, 1 k-point for the optics, 57 empty bands): 24 s on 4 vCPUs (AMD EPYC).", "Together these used 13 vCPU-minutes."]}}